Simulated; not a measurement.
{"formula": "Ta2Ni9Sn", "space_group": "P4/mmm", "property": "Mössbauer parameters", "of": {"nucleus": "119Sn"}, "method": {"name": "r²SCAN", "program": "dft", "known_error": "In our tests its isomer shifts missed 27 measured ones by 0.12 mm/s on average, and its splittings were typically a quarter off, and too large for tin(II)."}, "notes": ["The parameters are for atoms at rest. Velocities are for the γ ray of 23.87 keV. The splitting has the sign of eQVzz, for the excited level's tabulated quadrupole moment Q of −132 mb (Stone, IAEA, INDC(NDS)-0833, 2021).", "The hyperfine field rests on the calculated magnetic order, leaves out its orbital and dipolar parts, and isn't given as a value. At Sb in Pd₂MnSb it was 15% too large (Phys. Rev. C 13, OSTI 7362589).", "The isomer shift is against CaSnO₃ or SnO₂, from the density at the nucleus by a straight line that is fitted to the measured shifts of 27 sites. How well it ranks similar crystals hasn't been tested.", "Spin–orbit coupling is left out, which can move the gradients at and beside Ta and Sn. In our tests it moved some heavy elements' by next to nothing, and Bi's in Bi₂Se₃ by over half.", "The gradients are those of the magnetic state, whose order, uneven filling of the orbitals or slight distortion can give a site a gradient or an asymmetry that the structure's symmetry forbids."], "caution": "The crystal's structure or ground state is in some doubt; see the notes after the results.", "structure": {"cell": {"a": 3.656, "c": 10.998}, "sites": [["Ta", "2g", 0, 0, 0.3317], ["Ni", "1c", 0.5, 0.5, 0], ["Ni", "2e", 0, 0.5, 0.5], ["Ni", "2h", 0.5, 0.5, 0.3392], ["Ni", "4i", 0, 0.5, 0.176], ["Sn", "1a", 0, 0, 0]], "relaxed_in": "r²SCAN", "starting_structure": "a calculated one from the Alexandria database"}, "values": {"sites": {"Sn": {"isomer_shift_mm_per_s": 1.31, "quadrupole_splitting_mm_per_s": -0.05, "Vzz_1e21_V_per_m2": 0.59, "asymmetry": 0, "Vzz_axis": "along c", "contact_hyperfine_field_T": null}}}, "ground_state": {"method": "r²SCAN", "program": "dft", "energy_above_hull_meV_per_atom": 43, "magnetic_order": "ferromagnetic", "kind_of_order_is_decided_in_this_method": false}, "notes_on_the_results": {"notes": ["At Sn the calculation gives a contact hyperfine field of +2.3 T, counted as positive along the crystal's net spin moment.", "By Löwdin's projections, Sn's valence shell holds 1.45 s and 3.26 p electrons, of which the p orbital along the axis of Vzz holds 1.13 electrons, and the two across it 1.07 each on average. These counts move charge from anions to cations, so they compare only between sites with like neighbours, and to about 0.03 electron. In our tests an imbalance of under 0.2 electron followed the gradient poorly. In a few test crystals an s electron was worth about +3.6 mm/s of shift, and a p electron −0.4.", "The remaining notes are on the crystal's structure and ground state.", "The magnetic order is undecided, since the lowest states are too close to rank with confidence. DFT often gives a metal weak moments that the real one lacks, so this one's may not be real."]}, "run_times": {"this_property": ["r²SCAN single point with electric field gradients, 2 runs (12 atoms, spin-polarised): 34 s (588 k-points) and 69 s (1,152 k-points) on 16 vCPUs (AMD EPYC).", "r²SCAN single point (12 atoms, 784 k-points, spin-polarised): 77 s on 16 vCPUs (Intel Xeon).", "Together these used 48 vCPU-minutes."]}}